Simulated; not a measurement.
{"formula": "MnZrTiSe4", "space_group": "Cm", "property": "band gap", "method": {"name": "HSE06, without phonons or spin–orbit coupling", "program": "dft", "known_error": "In our tests HSE06 and r²SCAN disagreed on which magnets are half-metals, as on Co₂MnSi and Co₂FeSi, and we have no test of one spin's gap against measurement."}, "notes": ["HSE06 exaggerates a metal's splitting of the spins, and can make a half-metal of one that really has no such gap, or no moments.", "The calculation keeps the crystal's symmetry, so it could miss a gap that needs orbitals or charges to order, or atoms to pair.", "The remaining notes are on the crystal's structure and ground state.", "A non-collinear magnetic order, of which none was calculated, may be lower.", "Without a U, r²SCAN can turn an insulating sulfide or selenide with moments into a metal, as r²SCAN did GaV₄S₈ in our tests, though most such metals had no gap in HSE06 either.", "r²SCAN can give a metal moments that are too large, or that the real one lacks, and can choose the wrong order."], "caution": "The crystal's structure or ground state is in some doubt; see the notes after the results.", "structure": {"cell": {"a": 14.024, "b": 3.741, "c": 6.51, "beta": 117.08}, "sites": [["Mn", "2a", 0, 0, 0], ["Zr", "2a", 0.257, 0, 0.2795], ["Ti", "2a", 0.7477, 0, 0.714], ["Se", "2a", 0.1196, 0, 0.4541], ["Se", "2a", 0.3675, 0, 0.0163], ["Se", "2a", 0.6325, 0, 0.9586], ["Se", "2a", 0.8879, 0, 0.5491]], "relaxed_in": "r²SCAN", "starting_structure": "a calculated one from the Open Quantum Materials Database"}, "values": {"band_gap_eV": 0.0, "gap_of_one_spin_eV": 1.04}, "ground_state": {"method": "r²SCAN", "program": "dft", "energy_above_hull_meV_per_atom": 7, "band_gap_eV": 0.0, "magnetic_order": "ferrimagnetic", "kind_of_order_is_decided_in_this_method": false}, "notes_on_the_results": {"notes": ["The valence and conduction bands overlap, by at least 0.35 eV.", "It is a half-metal in HSE06: the majority spin has a gap of 1.04 eV, with the Fermi level about 0.8 eV above the gap's lower edge.", "In r²SCAN it isn't a half-metal.", "The remaining notes are on the crystal's structure and ground state.", "The magnetic order is undecided, since the lowest states are too close to rank with confidence."]}, "run_times": {"this_property": ["HSE06 single point with band energies, 2 runs (7 atoms, 108 k-points, bands at 14 k-points, spin-polarised): 82 to 85 s each on 16 vCPUs (AMD EPYC).", "PBEsol+U single point, 3 runs (7 atoms, 16 k-points, spin-polarised): 8 to 15 s each on 4 vCPUs (AMD EPYC), summing to 32 s.", "PBEsol+U search for the lowest filling of the orbitals (7 atoms, 16 k-points, spin-polarised, light settings): 31 s on 4 vCPUs (AMD EPYC).", "PBEsol+U single point (7 atoms, 16 k-points, spin-polarised): 50 s on 4 vCPUs (AMD EPYC).", "Together these used 52 vCPU-minutes."]}}